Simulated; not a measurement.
{"material": "amorphous Ta₀.₆Hf₀.₄O₂.₃ on GaN", "family": "amorphous insulators on GaN and silicon carbide", "design": {"channel": "GaN", "host": "Ta", "guest": "Hf", "share": 0.4, "nitrogen": 0}, "what": "one periodic stack of amorphous Ta₀.₆Hf₀.₄O₂.₃ and GaN(0001), with two interfaces", "formula": "Ga120Hf12Ta18H18N120O78", "method": "Quenched from the melt with the learned potential PET-MAD, and partly relaxed in r²SCAN with the channel's inner planes held. The barriers use this stack's line-up, HSE06 edges for the channel, and dielectric-dependent PBE0 edges for the vibrating glass. The channel is two mirrored halves, whose backs are capped with hydrogen and face each other across a gap.", "check_against_measurements": {"summary": "Barriers for holes were compared with 18 photoemission values from three groups, mostly of simple oxides on GaN. A change of insulator within one group's values was 0.63 eV off, against 1.03 eV for predicting no change, but among the metal oxides alone it was hardly better than predicting no change. Barriers for electrons failed the same check (1.6 eV off, no better than no change), and oxynitrides, the interface's own dipole and the other properties are unchecked.", "properties": {"barrier for holes": {"bar": "missed, with an error in a change of 0.63 eV, where 0.5 was allowed and predicting no change gives 1.03", "least_change_taken_as_resolved": "0.65 eV"}}, "failed": {"barrier for electrons": "an error in a change of 1.63 eV, against a bar of 0.50 and 1.60 for predicting no change"}}, "known_limit": "Against 12 measured cases on GaN and SiC, ten of this method's conduction edges were within about 0.8 eV, as often high as low. MgO's was about 3 eV too low, and that of an oxide of Al and Ti 1.5 eV too high. So a change in the barrier for electrons between insulators was no better than predicting none.", "caveats": ["By our own rule, a cell is partly crystallised if its cations' strongest Bragg peak is over half a perfect crystal's. Glassy ones have 0.15 to 0.4 of it, and some lie between.", "The hybrid's gaps of these glasses can miss those of real films by about 2 eV either way. Silica's is 9.9 eV against a measured 8.9 (Afanas'ev and Stesmans, 2000), and MgO's barriers on GaN are 2.3 eV for holes and 0.1 for electrons, against a measured 1.2 and 2.8 (Supardan and colleagues, 2019)."], "against_photoemission": "This very pair wasn't compared. In the check's Ta₂O₅ on GaN, the insulator's conduction edge over the channel's valence edge is 0.78 eV above one group's measured value, and the barrier for holes is 0.44 eV above one group's measured value. This design may miss by another amount.", "quench_ps": 13.8, "partly_crystallised": false, "strongest_bragg_peak_of_the_cations": 0.247, "barriers_ev": {"electrons": 2.118, "holes": 0.363}, "r2scan_gap_at_one_k_point_ev": 2.154, "largest_force_left_ev_angstrom": 0.105, "structure_from_learned_potential": {"lattice_angstrom": [[9.567, 5.524, 0.0], [-9.567, 5.524, 0.0], [0.0, 0.0, 46.166]], "sites_fractional": [["Ga", 0.9988, 0.4976, 0.6086], ["Ga", 0.1595, 0.8286, 0.6052], ["Ga", 0.0026, 0.0067, 0.6099], ["Ga", 0.1656, 0.3366, 0.6065], ["Ga", 0.3318, 0.6627, 0.6078], ["Ga", 0.3328, 0.1678, 0.609], ["Ga", 0.4945, 0.4999, 0.609], ["Ga", 0.6624, 0.8327, 0.6087], ["Ga", 0.4981, 0.9949, 0.6033], ["Ga", 0.6669, 0.3338, 0.6006], ["Ga", 0.8289, 0.6663, 0.608], ["Ga", 0.8386, 0.168, 0.6099], ["N", 0.1646, 0.6638, 0.594], ["N", 0.3307, 1.0, 0.5934], ["N", 0.1704, 0.1699, 0.5939], ["N", 0.333, 0.4998, 0.5925], ["N", 0.4973, 0.8293, 0.5923], ["N", 0.4993, 0.334, 0.5946], ["N", 0.6618, 0.6653, 0.5949], ["N", 0.8315, 0.9984, 0.595], ["N", 0.6684, 0.1659, 0.5948], ["N", 0.8328, 0.5011, 0.593], ["N", 0.9948, 0.8351, 0.5946], ["N", 0.9967, 0.3334, 0.5931], ["Ga", 0.1669, 0.6657, 0.5516], ["Ga", 0.3324, 0.0004, 0.5511], ["Ga", 0.1669, 0.1669, 0.5518], ["Ga", 0.3332, 0.5001, 0.5512], ["Ga", 0.4997, 0.8312, 0.5508], ["Ga", 0.4977, 0.3336, 0.5512], ["Ga", 0.6655, 0.6665, 0.5522], ["Ga", 0.8333, 0.9995, 0.5525], ["Ga", 0.6683, 0.1657, 0.5508], ["Ga", 0.8355, 0.5021, 0.5507], ["Ga", 0.9988, 0.8343, 0.5518], ["Ga", 0.9996, 0.3335, 0.5515], ["N", 0.0, 0.5, 0.5376], ["N", 0.1667, 0.8333, 0.5376], ["N", 0.0, 0.0, 0.5376], ["N", 0.1667, 0.3333, 0.5376], ["N", 0.3333, 0.6667, 0.5376], ["N", 0.3333, 0.1667, 0.5376], ["N", 0.5, 0.5, 0.5376], ["N", 0.6667, 0.8333, 0.5376], ["N", 0.5, 0.0, 0.5376], ["N", 0.6667, 0.3333, 0.5376], ["N", 0.8333, 0.6667, 0.5376], ["N", 0.8333, 0.1667, 0.5376], ["Ga", 0.0, 0.5, 0.4952], ["Ga", 0.1667, 0.8333, 0.4952], ["Ga", 0.0, 0.0, 0.4952], ["Ga", 0.1667, 0.3333, 0.4952], ["Ga", 0.3333, 0.6667, 0.4952], ["Ga", 0.3333, 0.1667, 0.4952], ["Ga", 0.5, 0.5, 0.4952], ["Ga", 0.6667, 0.8333, 0.4952], ["Ga", 0.5, 0.0, 0.4952], ["Ga", 0.6667, 0.3333, 0.4952], ["Ga", 0.8333, 0.6667, 0.4952], ["Ga", 0.8333, 0.1667, 0.4952], ["N", 0.1667, 0.6667, 0.4814], ["N", 0.3333, 1.0, 0.4814], ["N", 0.1667, 0.1667, 0.4814], ["N", 0.3333, 0.5, 0.4814], ["N", 0.5, 0.8333, 0.4814], ["N", 0.5, 0.3333, 0.4814], ["N", 0.6667, 0.6667, 0.4814], ["N", 0.8333, 1.0, 0.4814], ["N", 0.6667, 0.1667, 0.4814], ["N", 0.8333, 0.5, 0.4814], ["N", 0.0, 0.8333, 0.4814], ["N", 1.0, 0.3333, 0.4814], ["Ga", 0.1667, 0.6667, 0.439], ["Ga", 0.3333, 1.0, 0.439], ["Ga", 0.1667, 0.1667, 0.439], ["Ga", 0.3333, 0.5, 0.439], ["Ga", 0.5, 0.8333, 0.439], ["Ga", 0.5, 0.3333, 0.439], ["Ga", 0.6667, 0.6667, 0.439], ["Ga", 0.8333, 1.0, 0.439], ["Ga", 0.6667, 0.1667, 0.439], ["Ga", 0.8333, 0.5, 0.439], ["Ga", 0.0, 0.8333, 0.439], ["Ga", 1.0, 0.3333, 0.439], ["N", 0.0, 0.5, 0.4251], ["N", 0.1667, 0.8333, 0.4251], ["N", 0.0, 0.0, 0.4251], ["N", 0.1667, 0.3333, 0.4251], ["N", 0.3333, 0.6667, 0.4251], ["N", 0.3333, 0.1667, 0.4251], ["N", 0.5, 0.5, 0.4251], ["N", 0.6667, 0.8333, 0.4251], ["N", 0.5, 0.0, 0.4251], ["N", 0.6667, 0.3333, 0.4251], ["N", 0.8333, 0.6667, 0.4251], ["N", 0.8333, 0.1667, 0.4251], ["Ga", 0.0, 0.5, 0.3827], ["Ga", 0.1667, 0.8333, 0.3827], ["Ga", 0.0, 0.0, 0.3827], ["Ga", 0.1667, 0.3333, 0.3827], ["Ga", 0.3333, 0.6667, 0.3827], ["Ga", 0.3333, 0.1667, 0.3827], ["Ga", 0.5, 0.5, 0.3827], ["Ga", 0.6667, 0.8333, 0.3827], ["Ga", 0.5, 0.0, 0.3827], ["Ga", 0.6667, 0.3333, 0.3827], ["Ga", 0.8333, 0.6667, 0.3827], ["Ga", 0.8333, 0.1667, 0.3827], ["N", 0.1667, 0.6667, 0.3689], ["N", 0.3333, 1.0, 0.3689], ["N", 0.1667, 0.1667, 0.3689], ["N", 0.3333, 0.5, 0.3689], ["N", 0.5, 0.8333, 0.3689], ["N", 0.5, 0.3333, 0.3689], ["N", 0.6667, 0.6667, 0.3689], ["N", 0.8333, 1.0, 0.3689], ["N", 0.6667, 0.1667, 0.3689], ["N", 0.8333, 0.5, 0.3689], ["N", 0.0, 0.8333, 0.3689], ["N", 1.0, 0.3333, 0.3689], ["H", 0.3333, 1.0, 0.3468], ["H", 0.1667, 0.1667, 0.3468], ["H", 0.3333, 0.5, 0.3468], ["H", 0.5, 0.8333, 0.3468], ["H", 0.6667, 0.6667, 0.3468], ["H", 0.6667, 0.1667, 0.3468], ["H", 0.8333, 0.5, 0.3468], ["H", 0.0, 0.8333, 0.3468], ["H", 1.0, 0.3333, 0.3468], ["Ga", 0.0013, 0.5059, 0.0015], ["Ga", 0.1629, 0.8331, 0.9984], ["Ga", 0.9992, 0.001, 0.0005], ["Ga", 0.1683, 0.3362, 0.0016], ["Ga", 0.3335, 0.6693, 0.9997], ["Ga", 0.3321, 0.1676, 0.0004], ["Ga", 0.4987, 0.5001, 0.0012], ["Ga", 0.6691, 0.836, 0.0011], ["Ga", 0.4997, 0.0039, 0.0022], ["Ga", 0.6664, 0.3366, 0.9994], ["Ga", 0.8311, 0.6666, 0.9999], ["Ga", 0.8328, 0.1701, 0.0008], ["N", 0.1695, 0.6721, 0.0139], ["N", 0.3298, 0.9995, 0.0134], ["N", 0.1665, 0.1686, 0.0142], ["N", 0.3337, 0.5041, 0.0142], ["N", 0.5006, 0.8363, 0.014], ["N", 0.4982, 0.3324, 0.0145], ["N", 0.6656, 0.668, 0.0141], ["N", 0.8346, 0.0035, 0.0139], ["N", 0.6659, 0.1703, 0.0142], ["N", 0.832, 0.5005, 0.0141], ["N", 0.9972, 0.8327, 0.0138], ["N", 0.0021, 0.3379, 0.0144], ["Ga", 0.1676, 0.668, 0.0561], ["Ga", 0.3322, 0.9995, 0.0561], ["Ga", 0.1668, 0.1668, 0.0564], ["Ga", 0.3336, 0.5009, 0.0565], ["Ga", 0.5, 0.8334, 0.0563], ["Ga", 0.5, 0.3329, 0.0564], ["Ga", 0.667, 0.6668, 0.0563], ["Ga", 0.8339, 0.0006, 0.0563], ["Ga", 0.6668, 0.1677, 0.0564], ["Ga", 0.8328, 0.4998, 0.0563], ["Ga", 0.9998, 0.8329, 0.056], ["Ga", 0.0005, 0.334, 0.0565], ["N", 0.0, 0.5, 0.0701], ["N", 0.1667, 0.8333, 0.0701], ["N", 0.0, 0.0, 0.0701], ["N", 0.1667, 0.3333, 0.0701], ["N", 0.3333, 0.6667, 0.0701], ["N", 0.3333, 0.1667, 0.0701], ["N", 0.5, 0.5, 0.0701], ["N", 0.6667, 0.8333, 0.0701], ["N", 0.5, 0.0, 0.0701], ["N", 0.6667, 0.3333, 0.0701], ["N", 0.8333, 0.6667, 0.0701], ["N", 0.8333, 0.1667, 0.0701], ["Ga", 0.0, 0.5, 0.1125], ["Ga", 0.1667, 0.8333, 0.1125], ["Ga", 0.0, 0.0, 0.1125], ["Ga", 0.1667, 0.3333, 0.1125], ["Ga", 0.3333, 0.6667, 0.1125], ["Ga", 0.3333, 0.1667, 0.1125], ["Ga", 0.5, 0.5, 0.1125], ["Ga", 0.6667, 0.8333, 0.1125], ["Ga", 0.5, 0.0, 0.1125], ["Ga", 0.6667, 0.3333, 0.1125], ["Ga", 0.8333, 0.6667, 0.1125], ["Ga", 0.8333, 0.1667, 0.1125], ["N", 0.1667, 0.6667, 0.1264], ["N", 0.3333, 1.0, 0.1264], ["N", 0.1667, 0.1667, 0.1264], ["N", 0.3333, 0.5, 0.1264], ["N", 0.5, 0.8333, 0.1264], ["N", 0.5, 0.3333, 0.1264], ["N", 0.6667, 0.6667, 0.1264], ["N", 0.8333, 1.0, 0.1264], ["N", 0.6667, 0.1667, 0.1264], ["N", 0.8333, 0.5, 0.1264], ["N", 0.0, 0.8333, 0.1264], ["N", 1.0, 0.3333, 0.1264], ["Ga", 0.1667, 0.6667, 0.1688], ["Ga", 0.3333, 1.0, 0.1688], ["Ga", 0.1667, 0.1667, 0.1688], ["Ga", 0.3333, 0.5, 0.1688], ["Ga", 0.5, 0.8333, 0.1688], ["Ga", 0.5, 0.3333, 0.1688], ["Ga", 0.6667, 0.6667, 0.1688], ["Ga", 0.8333, 1.0, 0.1688], ["Ga", 0.6667, 0.1667, 0.1688], ["Ga", 0.8333, 0.5, 0.1688], ["Ga", 0.0, 0.8333, 0.1688], ["Ga", 1.0, 0.3333, 0.1688], ["N", 0.0, 0.5, 0.1826], ["N", 0.1667, 0.8333, 0.1826], ["N", 0.0, 0.0, 0.1826], ["N", 0.1667, 0.3333, 0.1826], ["N", 0.3333, 0.6667, 0.1826], ["N", 0.3333, 0.1667, 0.1826], ["N", 0.5, 0.5, 0.1826], ["N", 0.6667, 0.8333, 0.1826], ["N", 0.5, 0.0, 0.1826], ["N", 0.6667, 0.3333, 0.1826], ["N", 0.8333, 0.6667, 0.1826], ["N", 0.8333, 0.1667, 0.1826], ["Ga", 0.0, 0.5, 0.225], ["Ga", 0.1667, 0.8333, 0.225], ["Ga", 0.0, 0.0, 0.225], ["Ga", 0.1667, 0.3333, 0.225], ["Ga", 0.3333, 0.6667, 0.225], ["Ga", 0.3333, 0.1667, 0.225], ["Ga", 0.5, 0.5, 0.225], ["Ga", 0.6667, 0.8333, 0.225], ["Ga", 0.5, 0.0, 0.225], ["Ga", 0.6667, 0.3333, 0.225], ["Ga", 0.8333, 0.6667, 0.225], ["Ga", 0.8333, 0.1667, 0.225], ["N", 0.1667, 0.6667, 0.2389], ["N", 0.3333, 1.0, 0.2389], ["N", 0.1667, 0.1667, 0.2389], ["N", 0.3333, 0.5, 0.2389], ["N", 0.5, 0.8333, 0.2389], ["N", 0.5, 0.3333, 0.2389], ["N", 0.6667, 0.6667, 0.2389], ["N", 0.8333, 1.0, 0.2389], ["N", 0.6667, 0.1667, 0.2389], ["N", 0.8333, 0.5, 0.2389], ["N", 0.0, 0.8333, 0.2389], ["N", 1.0, 0.3333, 0.2389], ["H", 0.3333, 1.0, 0.261], ["H", 0.1667, 0.1667, 0.261], ["H", 0.3333, 0.5, 0.261], ["H", 0.5, 0.8333, 0.261], ["H", 0.6667, 0.6667, 0.261], ["H", 0.6667, 0.1667, 0.261], ["H", 0.8333, 0.5, 0.261], ["H", 0.0, 0.8333, 0.261], ["H", 1.0, 0.3333, 0.261], ["O", 0.3147, 0.3982, 0.8465], ["O", 0.6461, 0.3389, 0.9595], ["O", 0.8138, 0.5584, 0.9095], ["Hf", 0.0413, 0.7663, 0.8144], ["Ta", 0.3198, 0.4715, 0.6728], ["Ta", 0.4929, 0.826, 0.6735], ["O", 0.0009, 0.6686, 0.6992], ["O", 0.8775, 0.4476, 0.7381], ["Hf", 0.5189, 0.1727, 0.9322], ["Hf", 0.4936, 0.5362, 0.8707], ["Ta", 0.3256, 0.9761, 0.6615], ["O", 0.3999, 0.9148, 0.8616], ["O", 0.981, 0.2304, 0.9054], ["O", 0.9028, 0.8311, 0.7365], ["O", 0.1785, 0.3063, 0.6927], ["O", 0.7324, 0.0805, 0.8613], ["O", 0.5288, 0.8768, 0.9052], ["O", 0.3598, 0.1515, 0.6489], ["O", 0.49, 0.4802, 0.9618], ["Ta", 0.7755, 0.8886, 0.7263], ["Ta", 0.1543, 0.5823, 0.7846], ["O", 0.1837, 0.1634, 0.9125], ["O", 0.4446, 0.4895, 0.7642], ["Hf", 0.1364, 0.281, 0.8746], ["Hf", 0.8525, 0.2776, 0.8172], ["Hf", 0.9121, 0.6544, 0.7396], ["O", 0.7303, 0.577, 0.7617], ["O", 0.3222, 0.157, 0.9594], ["O", 0.0359, 0.9331, 0.7984], ["O", 0.0478, 0.687, 0.7727], ["O", 0.5069, 0.008, 0.9604], ["O", 0.4349, 0.7856, 0.7605], ["Ta", 0.664, 0.5175, 0.9335], ["Ta", 0.3843, 0.4365, 0.8042], ["Hf", 0.3957, 0.6192, 0.7393], ["O", 0.9706, 0.5084, 0.647], ["O", 0.7516, 0.386, 0.7971], ["O", 0.6638, 0.1419, 0.8025], ["Ta", 0.7863, 0.2869, 0.718], ["Hf", 0.3296, 0.3428, 0.9346], ["O", 0.1762, 0.3477, 0.9606], ["O", 0.3573, 0.6954, 0.9593], ["O", 0.3283, 0.0184, 0.9119], ["O", 0.7363, 0.56, 0.7054], ["O", 0.6241, 0.9073, 0.7021], ["O", 0.2987, 0.5455, 0.8003], ["O", 0.1949, 0.5528, 0.7463], ["O", 0.9136, 0.1309, 0.8061], ["O", 0.5615, 0.5556, 0.8235], ["Ta", 0.2375, 0.8726, 0.8824], ["O", 0.0191, 0.5232, 0.9616], ["O", 0.9594, 0.4455, 0.9106], ["O", 0.8444, 0.2035, 0.9622], ["O", 0.4359, 0.0455, 0.7777], ["O", 0.3799, 0.6538, 0.6964], ["O", 0.4742, 0.9624, 0.6436], ["Ta", 0.5706, 0.2304, 0.7775], ["O", 0.4308, 0.4665, 0.7075], ["O", 0.7501, 0.9673, 0.759], ["O", 0.4974, 0.3337, 0.9173], ["O", 0.7835, 0.363, 0.8497], ["O", 0.5481, 0.3126, 0.7424], ["O", 0.8133, 0.6411, 0.9604], ["O", 0.0, 0.3179, 0.8528], ["Hf", 0.0031, 0.6424, 0.9281], ["O", 0.6253, 0.829, 0.6476], ["O", 0.8083, 0.6388, 0.647], ["O", 0.7419, 0.3499, 0.6833], ["Ta", 0.5147, 0.8501, 0.9437], ["O", 0.0541, 0.8499, 0.9091], ["O", 0.665, 0.1953, 0.9076], ["O", 0.665, 0.1565, 0.7467], ["O", 0.0057, 0.4127, 0.7923], ["O", 0.1646, 0.8378, 0.6456], ["Ta", 0.062, 0.1036, 0.8111], ["O", 0.3756, 0.9132, 0.6937], ["O", 0.5006, 0.3209, 0.8045], ["O", 0.5606, 0.736, 0.8637], ["O", 0.8658, 0.1805, 0.6487], ["O", 0.1762, 0.697, 0.8178], ["O", 0.0938, 0.1146, 0.8505], ["O", 0.0365, 0.0625, 0.6477], ["Ta", 0.5686, 0.9063, 0.8566], ["O", 0.6657, 0.8505, 0.961], ["O", 0.3437, 0.6526, 0.6474], ["O", 0.0199, 0.0035, 0.9609], ["Hf", 0.8362, 0.2792, 0.8832], ["O", 0.6043, 0.439, 0.8649], ["O", 0.1723, 0.7036, 0.9009], ["Ta", 0.0013, 0.1763, 0.6737], ["Hf", 0.0027, 0.3419, 0.9417], ["O", 0.1418, 0.8332, 0.9586], ["O", 0.2231, 0.2514, 0.7951], ["Ta", 0.6856, 0.464, 0.8279], ["O", 0.3056, 0.4353, 0.8997], ["O", 0.9206, 0.253, 0.7052], ["O", 0.6158, 0.7015, 0.7305], ["O", 0.5896, 0.6033, 0.9113], ["O", 0.1587, 0.3637, 0.6452], ["O", 0.1277, 0.8701, 0.8522], ["O", 0.8497, 0.6375, 0.8278], ["Hf", 0.5784, 0.9641, 0.7768], ["Ta", 0.146, 0.9984, 0.9354], ["O", 0.9038, 0.017, 0.6983], ["Ta", 0.8668, 0.5497, 0.6732], ["Ta", 0.5904, 0.4992, 0.7323], ["O", 0.4478, 0.4641, 0.6478], ["O", 0.5617, 0.8834, 0.817]]}, "structure_after_r2scan": {"lattice_angstrom": [[9.567, 5.524, 0.0], [-9.567, 5.524, 0.0], [0.0, 0.0, 46.166]], "sites_fractional": [["Ga", 0.0017, 0.5, 0.6087], ["Ga", 0.1622, 0.8294, 0.605], ["Ga", 0.0033, 0.0042, 0.6097], ["Ga", 0.1663, 0.3374, 0.6072], ["Ga", 0.3343, 0.6633, 0.6078], ["Ga", 0.3339, 0.1666, 0.609], ["Ga", 0.4959, 0.4992, 0.6084], ["Ga", 0.663, 0.8338, 0.6089], ["Ga", 0.4962, 0.9939, 0.6046], ["Ga", 0.6679, 0.3333, 0.6016], ["Ga", 0.8301, 0.6668, 0.6076], ["Ga", 0.8403, 0.1669, 0.61], ["N", 0.1676, 0.665, 0.5937], ["N", 0.3315, 0.0002, 0.5928], ["N", 0.1712, 0.1705, 0.5942], ["N", 0.3337, 0.4992, 0.5926], ["N", 0.4981, 0.8307, 0.5923], ["N", 0.5003, 0.333, 0.5943], ["N", 0.6626, 0.6658, 0.5947], ["N", 0.8333, 0.998, 0.5947], ["N", 0.6684, 0.1645, 0.5954], ["N", 0.8336, 0.5007, 0.5933], ["N", 0.9968, 0.8343, 0.5941], ["N", 0.998, 0.3345, 0.5934], ["Ga", 0.1674, 0.6659, 0.5516], ["Ga", 0.3327, 0.0005, 0.5511], ["Ga", 0.1671, 0.1673, 0.5521], ["Ga", 0.3331, 0.4999, 0.5513], ["Ga", 0.4997, 0.8317, 0.551], ["Ga", 0.4981, 0.3334, 0.5513], ["Ga", 0.6656, 0.6669, 0.5523], ["Ga", 0.8335, 0.9994, 0.5525], ["Ga", 0.668, 0.1652, 0.5513], ["Ga", 0.8354, 0.5018, 0.551], ["Ga", 0.9992, 0.8344, 0.5518], ["Ga", 0.9999, 0.3337, 0.5518], ["N", 0.0, 0.5, 0.5376], ["N", 0.1667, 0.8333, 0.5376], ["N", 0.0, 0.0, 0.5376], ["N", 0.1667, 0.3333, 0.5376], ["N", 0.3333, 0.6667, 0.5376], ["N", 0.3333, 0.1667, 0.5376], ["N", 0.5, 0.5, 0.5376], ["N", 0.6667, 0.8333, 0.5376], ["N", 0.5, 0.0, 0.5376], ["N", 0.6667, 0.3333, 0.5376], ["N", 0.8333, 0.6667, 0.5376], ["N", 0.8333, 0.1667, 0.5376], ["Ga", 0.0, 0.5, 0.4952], ["Ga", 0.1667, 0.8333, 0.4952], ["Ga", 0.0, 0.0, 0.4952], ["Ga", 0.1667, 0.3333, 0.4952], ["Ga", 0.3333, 0.6667, 0.4952], ["Ga", 0.3333, 0.1667, 0.4952], ["Ga", 0.5, 0.5, 0.4952], ["Ga", 0.6667, 0.8333, 0.4952], ["Ga", 0.5, 0.0, 0.4952], ["Ga", 0.6667, 0.3333, 0.4952], ["Ga", 0.8333, 0.6667, 0.4952], ["Ga", 0.8333, 0.1667, 0.4952], ["N", 0.1667, 0.6667, 0.4814], ["N", 0.3333, 1.0, 0.4814], ["N", 0.1667, 0.1667, 0.4814], ["N", 0.3333, 0.5, 0.4814], ["N", 0.5, 0.8333, 0.4814], ["N", 0.5, 0.3333, 0.4814], ["N", 0.6667, 0.6667, 0.4814], ["N", 0.8333, 1.0, 0.4814], ["N", 0.6667, 0.1667, 0.4814], ["N", 0.8333, 0.5, 0.4814], ["N", 0.0, 0.8333, 0.4814], ["N", 1.0, 0.3333, 0.4814], ["Ga", 0.1667, 0.6667, 0.439], ["Ga", 0.3333, 1.0, 0.439], ["Ga", 0.1667, 0.1667, 0.439], ["Ga", 0.3333, 0.5, 0.439], ["Ga", 0.5, 0.8333, 0.439], ["Ga", 0.5, 0.3333, 0.439], ["Ga", 0.6667, 0.6667, 0.439], ["Ga", 0.8333, 1.0, 0.439], ["Ga", 0.6667, 0.1667, 0.439], ["Ga", 0.8333, 0.5, 0.439], ["Ga", 0.0, 0.8333, 0.439], ["Ga", 1.0, 0.3333, 0.439], ["N", 0.0, 0.5, 0.4251], ["N", 0.1667, 0.8333, 0.4251], ["N", 0.0, 0.0, 0.4251], ["N", 0.1667, 0.3333, 0.4251], ["N", 0.3333, 0.6667, 0.4251], ["N", 0.3333, 0.1667, 0.4251], ["N", 0.5, 0.5, 0.4251], ["N", 0.6667, 0.8333, 0.4251], ["N", 0.5, 0.0, 0.4251], ["N", 0.6667, 0.3333, 0.4251], ["N", 0.8333, 0.6667, 0.4251], ["N", 0.8333, 0.1667, 0.4251], ["Ga", 0.0, 0.5, 0.3827], ["Ga", 0.1667, 0.8333, 0.3827], ["Ga", 0.0, 0.0, 0.3827], ["Ga", 0.1667, 0.3333, 0.3827], ["Ga", 0.3333, 0.6667, 0.3827], ["Ga", 0.3333, 0.1667, 0.3827], ["Ga", 0.5, 0.5, 0.3827], ["Ga", 0.6667, 0.8333, 0.3827], ["Ga", 0.5, 0.0, 0.3827], ["Ga", 0.6667, 0.3333, 0.3827], ["Ga", 0.8333, 0.6667, 0.3827], ["Ga", 0.8333, 0.1667, 0.3827], ["N", 0.1667, 0.6667, 0.3689], ["N", 0.3333, 1.0, 0.3689], ["N", 0.1667, 0.1667, 0.3689], ["N", 0.3333, 0.5, 0.3689], ["N", 0.5, 0.8333, 0.3689], ["N", 0.5, 0.3333, 0.3689], ["N", 0.6667, 0.6667, 0.3689], ["N", 0.8333, 1.0, 0.3689], ["N", 0.6667, 0.1667, 0.3689], ["N", 0.8333, 0.5, 0.3689], ["N", 0.0, 0.8333, 0.3689], ["N", 1.0, 0.3333, 0.3689], ["H", 0.3333, 1.0, 0.3468], ["H", 0.1667, 0.1667, 0.3468], ["H", 0.3333, 0.5, 0.3468], ["H", 0.5, 0.8333, 0.3468], ["H", 0.6667, 0.6667, 0.3468], ["H", 0.6667, 0.1667, 0.3468], ["H", 0.8333, 0.5, 0.3468], ["H", 0.0, 0.8333, 0.3468], ["H", 1.0, 0.3333, 0.3468], ["Ga", 0.0023, 0.5037, 0.001], ["Ga", 0.1642, 0.8316, 0.9986], ["Ga", 0.0005, 0.9994, 0.0001], ["Ga", 0.1691, 0.3346, 0.0011], ["Ga", 0.3333, 0.6668, 0.0002], ["Ga", 0.3332, 0.1661, 0.0002], ["Ga", 0.4998, 0.4986, 0.0009], ["Ga", 0.6707, 0.8342, 0.0016], ["Ga", 0.5008, 0.0027, 0.0021], ["Ga", 0.6672, 0.3346, 0.9993], ["Ga", 0.8323, 0.665, 0.0], ["Ga", 0.8337, 0.1683, 0.0005], ["N", 0.1695, 0.67, 0.014], ["N", 0.3314, 0.9985, 0.0135], ["N", 0.1675, 0.1672, 0.014], ["N", 0.3345, 0.502, 0.0141], ["N", 0.5016, 0.835, 0.0142], ["N", 0.4994, 0.3311, 0.0144], ["N", 0.6664, 0.6659, 0.0142], ["N", 0.8362, 0.0024, 0.014], ["N", 0.6671, 0.1687, 0.0141], ["N", 0.8335, 0.4987, 0.014], ["N", 0.9984, 0.8316, 0.0139], ["N", 0.003, 0.3361, 0.0142], ["Ga", 0.1672, 0.6676, 0.0561], ["Ga", 0.3324, 0.9995, 0.056], ["Ga", 0.1669, 0.1667, 0.0562], ["Ga", 0.3336, 0.5005, 0.0563], ["Ga", 0.5, 0.8334, 0.0564], ["Ga", 0.5, 0.3327, 0.0562], ["Ga", 0.6669, 0.6664, 0.0563], ["Ga", 0.8343, 0.0007, 0.0562], ["Ga", 0.6671, 0.1677, 0.0563], ["Ga", 0.833, 0.4996, 0.0561], ["Ga", 0.9998, 0.8328, 0.0559], ["Ga", 0.0006, 0.334, 0.0563], ["N", 0.0, 0.5, 0.0701], ["N", 0.1667, 0.8333, 0.0701], ["N", 0.0, 0.0, 0.0701], ["N", 0.1667, 0.3333, 0.0701], ["N", 0.3333, 0.6667, 0.0701], ["N", 0.3333, 0.1667, 0.0701], ["N", 0.5, 0.5, 0.0701], ["N", 0.6667, 0.8333, 0.0701], ["N", 0.5, 0.0, 0.0701], ["N", 0.6667, 0.3333, 0.0701], ["N", 0.8333, 0.6667, 0.0701], ["N", 0.8333, 0.1667, 0.0701], ["Ga", 0.0, 0.5, 0.1125], ["Ga", 0.1667, 0.8333, 0.1125], ["Ga", 0.0, 0.0, 0.1125], ["Ga", 0.1667, 0.3333, 0.1125], ["Ga", 0.3333, 0.6667, 0.1125], ["Ga", 0.3333, 0.1667, 0.1125], ["Ga", 0.5, 0.5, 0.1125], ["Ga", 0.6667, 0.8333, 0.1125], ["Ga", 0.5, 0.0, 0.1125], ["Ga", 0.6667, 0.3333, 0.1125], ["Ga", 0.8333, 0.6667, 0.1125], ["Ga", 0.8333, 0.1667, 0.1125], ["N", 0.1667, 0.6667, 0.1264], ["N", 0.3333, 1.0, 0.1264], ["N", 0.1667, 0.1667, 0.1264], ["N", 0.3333, 0.5, 0.1264], ["N", 0.5, 0.8333, 0.1264], ["N", 0.5, 0.3333, 0.1264], ["N", 0.6667, 0.6667, 0.1264], ["N", 0.8333, 1.0, 0.1264], ["N", 0.6667, 0.1667, 0.1264], ["N", 0.8333, 0.5, 0.1264], ["N", 0.0, 0.8333, 0.1264], ["N", 1.0, 0.3333, 0.1264], ["Ga", 0.1667, 0.6667, 0.1688], ["Ga", 0.3333, 1.0, 0.1688], ["Ga", 0.1667, 0.1667, 0.1688], ["Ga", 0.3333, 0.5, 0.1688], ["Ga", 0.5, 0.8333, 0.1688], ["Ga", 0.5, 0.3333, 0.1688], ["Ga", 0.6667, 0.6667, 0.1688], ["Ga", 0.8333, 1.0, 0.1688], ["Ga", 0.6667, 0.1667, 0.1688], ["Ga", 0.8333, 0.5, 0.1688], ["Ga", 0.0, 0.8333, 0.1688], ["Ga", 1.0, 0.3333, 0.1688], ["N", 0.0, 0.5, 0.1826], ["N", 0.1667, 0.8333, 0.1826], ["N", 0.0, 0.0, 0.1826], ["N", 0.1667, 0.3333, 0.1826], ["N", 0.3333, 0.6667, 0.1826], ["N", 0.3333, 0.1667, 0.1826], ["N", 0.5, 0.5, 0.1826], ["N", 0.6667, 0.8333, 0.1826], ["N", 0.5, 0.0, 0.1826], ["N", 0.6667, 0.3333, 0.1826], ["N", 0.8333, 0.6667, 0.1826], ["N", 0.8333, 0.1667, 0.1826], ["Ga", 0.0, 0.5, 0.225], ["Ga", 0.1667, 0.8333, 0.225], ["Ga", 0.0, 0.0, 0.225], ["Ga", 0.1667, 0.3333, 0.225], ["Ga", 0.3333, 0.6667, 0.225], ["Ga", 0.3333, 0.1667, 0.225], ["Ga", 0.5, 0.5, 0.225], ["Ga", 0.6667, 0.8333, 0.225], ["Ga", 0.5, 0.0, 0.225], ["Ga", 0.6667, 0.3333, 0.225], ["Ga", 0.8333, 0.6667, 0.225], ["Ga", 0.8333, 0.1667, 0.225], ["N", 0.1667, 0.6667, 0.2389], ["N", 0.3333, 1.0, 0.2389], ["N", 0.1667, 0.1667, 0.2389], ["N", 0.3333, 0.5, 0.2389], ["N", 0.5, 0.8333, 0.2389], ["N", 0.5, 0.3333, 0.2389], ["N", 0.6667, 0.6667, 0.2389], ["N", 0.8333, 1.0, 0.2389], ["N", 0.6667, 0.1667, 0.2389], ["N", 0.8333, 0.5, 0.2389], ["N", 0.0, 0.8333, 0.2389], ["N", 1.0, 0.3333, 0.2389], ["H", 0.3333, 1.0, 0.261], ["H", 0.1667, 0.1667, 0.261], ["H", 0.3333, 0.5, 0.261], ["H", 0.5, 0.8333, 0.261], ["H", 0.6667, 0.6667, 0.261], ["H", 0.6667, 0.1667, 0.261], ["H", 0.8333, 0.5, 0.261], ["H", 0.0, 0.8333, 0.261], ["H", 1.0, 0.3333, 0.261], ["O", 0.3273, 0.3783, 0.8466], ["O", 0.6474, 0.3314, 0.9595], ["O", 0.817, 0.5515, 0.9099], ["Hf", 0.0586, 0.7618, 0.8131], ["Ta", 0.3267, 0.459, 0.6731], ["Ta", 0.4846, 0.8161, 0.6734], ["O", 0.0171, 0.7014, 0.6978], ["O", 0.9111, 0.4717, 0.7335], ["Hf", 0.5216, 0.166, 0.9315], ["Hf", 0.5036, 0.5179, 0.8705], ["Ta", 0.3175, 0.9728, 0.6643], ["O", 0.4043, 0.906, 0.8639], ["O", 0.9868, 0.2224, 0.905], ["O", 0.9063, 0.8371, 0.7369], ["O", 0.2001, 0.2775, 0.6895], ["O", 0.7362, 0.0554, 0.865], ["O", 0.5277, 0.8593, 0.9064], ["O", 0.3657, 0.1472, 0.6482], ["O", 0.4905, 0.4747, 0.9616], ["Ta", 0.7715, 0.8855, 0.727], ["Ta", 0.1951, 0.602, 0.7834], ["O", 0.1864, 0.1546, 0.9118], ["O", 0.4565, 0.4819, 0.7641], ["Hf", 0.143, 0.2676, 0.8742], ["Hf", 0.8807, 0.281, 0.8139], ["Hf", 0.932, 0.669, 0.7392], ["O", 0.7485, 0.5766, 0.7613], ["O", 0.3224, 0.1518, 0.9594], ["O", 0.0452, 0.9226, 0.7972], ["O", 0.0722, 0.6954, 0.7706], ["O", 0.5084, 0.0032, 0.9605], ["O", 0.4107, 0.7517, 0.7653], ["Ta", 0.6675, 0.5103, 0.9339], ["Ta", 0.3991, 0.4254, 0.8043], ["Hf", 0.3991, 0.6015, 0.7384], ["O", 0.9882, 0.5298, 0.6467], ["O", 0.7725, 0.3789, 0.7942], ["O", 0.6922, 0.1337, 0.7981], ["Ta", 0.8244, 0.3087, 0.7142], ["Hf", 0.3311, 0.3356, 0.9345], ["O", 0.1766, 0.3414, 0.9602], ["O", 0.3557, 0.6885, 0.9601], ["O", 0.3303, 0.012, 0.9125], ["O", 0.7475, 0.564, 0.7047], ["O", 0.6169, 0.8887, 0.7023], ["O", 0.311, 0.5308, 0.8021], ["O", 0.2001, 0.5232, 0.7464], ["O", 0.9463, 0.1423, 0.8012], ["O", 0.5756, 0.544, 0.8237], ["Ta", 0.2384, 0.8642, 0.8828], ["O", 0.0212, 0.5149, 0.9611], ["O", 0.9572, 0.4331, 0.9096], ["O", 0.8451, 0.194, 0.9617], ["O", 0.4589, 0.0411, 0.7751], ["O", 0.3761, 0.639, 0.696], ["O", 0.4613, 0.956, 0.6444], ["Ta", 0.6011, 0.228, 0.7743], ["O", 0.4395, 0.4618, 0.7078], ["O", 0.7356, 0.9548, 0.76], ["O", 0.4987, 0.3266, 0.9171], ["O", 0.7864, 0.3389, 0.8471], ["O", 0.5589, 0.3118, 0.7414], ["O", 0.8126, 0.6353, 0.9609], ["O", 0.0047, 0.3024, 0.8519], ["Hf", 0.0065, 0.6316, 0.9271], ["O", 0.6249, 0.8353, 0.6471], ["O", 0.8146, 0.6482, 0.6467], ["O", 0.7664, 0.3641, 0.6806], ["Ta", 0.5143, 0.8422, 0.945], ["O", 0.0575, 0.8416, 0.9091], ["O", 0.6665, 0.1886, 0.9068], ["O", 0.6989, 0.1838, 0.7417], ["O", 0.0374, 0.445, 0.7963], ["O", 0.1673, 0.8394, 0.6451], ["Ta", 0.0804, 0.0973, 0.8094], ["O", 0.3732, 0.8982, 0.694], ["O", 0.5268, 0.3162, 0.8026], ["O", 0.56, 0.716, 0.8642], ["O", 0.8737, 0.1737, 0.6482], ["O", 0.2182, 0.7259, 0.8148], ["O", 0.0996, 0.1044, 0.8493], ["O", 0.0393, 0.049, 0.6477], ["Ta", 0.5688, 0.8878, 0.8607], ["O", 0.6658, 0.843, 0.9616], ["O", 0.3498, 0.6489, 0.6469], ["O", 0.0214, 0.9981, 0.9607], ["Hf", 0.8382, 0.2609, 0.8818], ["O", 0.6211, 0.4284, 0.8646], ["O", 0.1742, 0.6925, 0.9005], ["Ta", 0.0099, 0.169, 0.6734], ["Hf", 0.0025, 0.3321, 0.9409], ["O", 0.1469, 0.8299, 0.9589], ["O", 0.249, 0.2366, 0.7946], ["Ta", 0.6992, 0.4492, 0.827], ["O", 0.3108, 0.4253, 0.8992], ["O", 0.9659, 0.281, 0.7022], ["O", 0.6207, 0.6955, 0.7319], ["O", 0.5945, 0.5944, 0.9111], ["O", 0.161, 0.3642, 0.646], ["O", 0.1327, 0.8605, 0.8519], ["O", 0.8682, 0.6199, 0.8258], ["Hf", 0.5669, 0.9378, 0.7811], ["Ta", 0.1483, 0.9909, 0.9355], ["O", 0.8985, 0.019, 0.699], ["Ta", 0.8831, 0.5698, 0.673], ["Ta", 0.6058, 0.4982, 0.733], ["O", 0.4545, 0.4603, 0.6471], ["O", 0.5567, 0.8715, 0.8205]]}, "definitions": "The barrier for holes is the channel's valence edge less the insulator's, and that for electrons is the insulator's conduction edge less the channel's. By our own rule, the glass's valence edge passes over one filled level for every 20 anions, which in oxides usually puts it 0.2 to 0.7 eV under the highest, and with nitrogen can put it further. Its conduction edge passes over up to as many empty levels that are spread over fewer than ten atoms.", "run_times": ["r²SCAN and HSE06 on the channel's crystal (4 atoms): 11 s on 16 vCPUs (Intel Xeon).", "melt, quench and vibrations of the glass with PET-MAD, 6 runs (99 atoms): 2,014 to 2,420 s each on 4 vCPUs (AMD EPYC).", "r²SCAN relaxation of the glass in the DFT code, 6 runs (99 atoms): 110 to 450 s each on 16 vCPUs (AMD EPYC, Intel Xeon).", "levels of the glass in the DFT code, once with HSE06 and twice with dielectric-dependent PBE0, 6 runs (99 atoms): 310 to 580 s each on 16 vCPUs (AMD EPYC, Intel Xeon).", "melt and quench of the insulator on the channel with PET-MAD, 10 runs (276 atoms): 1,112 to 1,823 s each on 16 vCPUs (AMD EPYC, Intel Xeon).", "r²SCAN relaxation of the stack in the DFT code, 10 runs (366 atoms): 374 to 1,353 s each on 16 vCPUs (AMD EPYC, Intel Xeon)."]}